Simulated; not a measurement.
{"formula": "NbPt2Se3", "space_group": "P2_1/m", "property": "electric field gradients and quadrupole couplings", "method": {"name": "r²SCAN+rVV10", "program": "dft", "known_error": "In our tests on 74 crystals, 83 quadrupole couplings of various elements lay typically 10% from the measured ones, and within 25% four times in five, though small ones can be far off."}, "notes": ["The gradients are for atoms at rest. Vzz is the tensor's principal value of largest size. A coupling is the size of eQVzz/h, for the isotope's tabulated quadrupole moment Q (Stone, IAEA, INDC(NDS)-0833, 2021). A site's number counts its element's sites in the structure's order.", "Spin–orbit coupling is left out, which can move the gradients at and beside Pt. In our tests it moved some heavy elements' by next to nothing, and Bi's in Bi₂Se₃ by over half."], "caution": "Some of these results are doubtful; see the notes after them.", "values": {"sites": {"Pt1": {"Vzz_1e21_V_per_m2": null}, "Pt2": {"Vzz_1e21_V_per_m2": null}, "Nb": {"Vzz_1e21_V_per_m2": -7.77, "asymmetry": 0.25, "Vzz_axis": "at 19° to its shortest bond (to Se)", "isotope": "93Nb", "quadrupole_coupling_size_MHz": 60.2, "highest_NQR_line_MHz": 9.97}, "Se1": {"Vzz_1e21_V_per_m2": -16.7, "asymmetry": 0.5}, "Se2": {"Vzz_1e21_V_per_m2": -15.6, "asymmetry": 0.39}, "Se3": {"Vzz_1e21_V_per_m2": 19.2, "asymmetry": 0.19}}}, "structure": {"cell": {"a": 7.271, "b": 3.604, "c": 10.689, "beta": 112.65}, "sites": [["Pt", "2e", 0.067, 0.25, 0.4341], ["Pt", "2e", 0.499, 0.25, 0.092], ["Nb", "2e", 0.2671, 0.25, 0.7033], ["Se", "2e", 0.6424, 0.25, 0.8167], ["Se", "2e", 0.6739, 0.25, 0.4792], ["Se", "2e", 0.8809, 0.25, 0.1766]], "relaxed_in": "r²SCAN+rVV10", "starting_structure": "a guess, made by putting other elements into a structure that a learned potential had relaxed, and scaling its cell"}, "ground_state": {"method": "r²SCAN+rVV10", "program": "dft", "energy_above_hull_meV_per_atom": 216, "magnetic_order": "none"}, "notes_on_the_results": {"notes": ["In 10²¹ V/m², Vzz comes out as +6.8 (asymmetry 0.69) at Pt1 and −7.99 (asymmetry 0.56) at Pt2. That isn't given as a value, since it's what is left of large parts that cancel, on which our codes have disagreed.", "By Löwdin's projections, Nb's d orbitals hold 4.14 electrons, and dxy + dx²−y² − (dxz + dyz)/2 − dz² is −0.17, with z along the axis of Vzz. These counts move charge from anions to cations, so they compare only between sites with like neighbours, and to about 0.03 electron. A positive imbalance makes Vzz more positive, but uneven p orbitals, which aren't counted, often outweigh it.", "At Se1, Se2 and Se3, a coarser mesh of k-points may change the gradient by up to a quarter, or by 0.04 × 10²¹ V/m² where it is small.", "The remaining notes are on the crystal's structure and ground state.", "The crystal's relaxation moved far from the starting structure."]}, "run_times": {"this_property": ["r²SCAN+rVV10 single point with electric field gradients, 2 runs (12 atoms): 22 s (336 k-points) and 26 s (720 k-points) on 16 vCPUs.", "r²SCAN+rVV10 single point (12 atoms, 336 k-points): 20 s on 16 vCPUs (AMD EPYC).", "Together these used 18 vCPU-minutes."]}}